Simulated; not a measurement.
{"formula": "Sr4CoFeO8", "space_group": "Cmmm", "property": "band gap", "method": {"name": "HSE06, without phonons or spin–orbit coupling", "program": "dft", "known_error": "In our tests on 44 magnetic insulators of 3d metals, HSE06 missed the measured gap, mostly an edge of absorption, by 0.7 eV on average, and was usually too wide."}, "notes": ["The least direct gap is taken within one spin.", "HSE06 can hold up moments and open a false gap in a compound that is really a metal, as many with one d electron or a mixed valence are.", "Coordinates of k are in the reciprocal axes of the conventional cell.", "The remaining notes are on the crystal's structure and ground state.", "r²SCAN+U can choose the wrong magnetic order, or give one to a crystal that really has none."], "caution": "The crystal's structure or ground state is in some doubt; see the notes after the results.", "values": {"band_gap_eV": 1.3, "gap_type": "indirect", "valence_top_at": "zone-boundary point k = (0, 1, 0.5)", "conduction_bottom_at": "zone-boundary point k = (0, 0, 0.5)", "least_direct_gap_eV": 1.37, "least_direct_gap_at": "zone-boundary point k = (0, 1, 0.5)", "sizes_of_the_largest_moments_within_atomic_spheres_μB": {"Fe": 3.0, "Co": 2.92, "O": 0.18}}, "structure": {"cell": {"a": 5.471, "b": 12.305, "c": 5.47}, "sites": [["Sr", "4i", 0, 0.3587, 0], ["Sr", "4j", 0, 0.1412, 0.5], ["Co", "2a", 0, 0, 0], ["Fe", "2c", 0.5, 0, 0.5], ["O", "4i", 0, 0.1548, 0], ["O", "4j", 0, 0.343, 0.5], ["O", "8o", 0.2583, 0, 0.2583]], "relaxed_in": "r²SCAN+U (U = 2.3 eV on Co and 2.5 eV on Fe)", "starting_structure": "a guess, made by putting other elements into another crystal's structure, and relaxing or resizing it with learned potentials"}, "ground_state": {"method": "r²SCAN+U", "program": "dft", "energy_above_hull_meV_per_atom": 0, "band_gap_eV": 0.47, "magnetic_order": "ferromagnetic", "kind_of_order_is_decided_in_this_method": false}, "notes_on_the_results": {"notes": ["Both edges belong to the majority spin.", "The remaining notes are on the crystal's structure and ground state.", "The magnetic order is undecided, since the lowest states are too close to rank with confidence.", "The gap depends on the order: in r²SCAN+U and on the same k-points, another state, with opposed spins and no net moment, has a gap that is 0.31 eV wider."]}, "run_times": {"this_property": ["HSE06 single point with band energies, with its SCF unconverged, 2 runs (14 atoms, 36 k-points, bands at 7 k-points, spin-polarised): 52 to 88 s each on 16 vCPUs (AMD EPYC).", "PBEsol+U single point, 2 runs (14 atoms, 3×3×3 k-mesh, spin-polarised): 7 to 9 s each on 4 vCPUs (AMD EPYC).", "PBEsol+U search for the lowest filling of the orbitals (14 atoms, 3×3×3 k-mesh, spin-polarised, light settings): 56 s on 4 vCPUs (AMD EPYC).", "HSE06 single point with band energies (14 atoms, 36 k-points, bands at 7 k-points, spin-polarised): 37 s on 16 vCPUs (AMD EPYC).", "Together these used 52 vCPU-minutes."]}}